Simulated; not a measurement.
{"formula": "Bi3GaO6", "space_group": "Cmc2_1", "property": "spontaneous polarisation and its reversal", "method": {"name": "r²SCAN, by the Berry phase along a path from a relaxed non-polar structure, at 0 K", "program": "The DFT code, with our own scripts for that structure, the path, the branch and the barrier", "known_error": "In our tests on 22 ferroelectric phases, the polarisation at 0 K was typically 28% from the one measured at finite temperature and usually too high, by half or more in all five with barriers under 5 meV per atom. At worst it was 6.6 times the measured one in SrBi₂Ta₂O₉ and 3.5 times in Sn₂P₂S₆, or 1.9 and 2.3 times other published values, which we took up only after seeing those misses. No measurement tests the barrier or the field."}, "notes": ["The polarisation by this route is the change from the reference, a non-polar structure halfway to the reversed crystal, on the one branch that the Berry phase follows over 7 points of a path from there to the crystal, which are interpolated and not relaxed. It is the charge that this route carries, and one that moves other atoms, or turns whole molecules, can give another size or the opposite sign.", "The reference was relaxed with its symmetry held, and is given with its own axes, origin and order of sites.", "The ideal field comes from the path's steepest slope of the energy against the polarisation, with the whole crystal turning over at once. Real crystals switch at far lower fields, by moving the walls between domains, if they don't break down first.", "Of six far references that were found, DFT was given only the two that a learned potential, PET-OMat, chose after relaxing each itself. No value here is the potential's.", "Where a cation has a lone pair, as Pb, Bi and Sn can, r²SCAN can greatly overstate the polar distortion, as it did in PbTiO₃ and Sn₂P₂S₆.", "Beside a near reference, a far one is taken for the top of the polar well only where a firm path with a low barrier leads to it.", "The values leave out spin–orbit coupling.", "The remaining notes are on the crystal's structure and ground state.", "With spin–orbit coupling a gap in r²SCAN is usually too narrow, so it needn't be nearer the real one than the gap without."], "caution": "Some of these results are doubtful; see the notes after them.", "structure": {"cell": {"a": 9.516, "b": 11.87, "c": 5.447}, "sites": [["Bi", "4a", 0, 0.1005, 0], ["Bi", "8b", 0.1917, 0.3828, -0.0135], ["Ga", "4a", 0, 0.3047, 0.5409], ["O", "4a", 0, 0.276, 0.2131], ["O", "4a", 0, 0.4395, 0.7151], ["O", "8b", 0.1494, 0.0334, 0.2598], ["O", "8b", 0.1634, 0.2492, 0.6943]], "relaxed_in": "r²SCAN", "starting_structure": "a calculated one from the Alexandria database"}, "values": {"spontaneous_polarisation_μC_per_cm2": null, "switching_barrier_upper_bound_meV_per_atom": 214, "polar_well_depth_upper_bound_meV_per_atom": 60.1, "ideal_switching_field_upper_bound_MV_per_cm": 747, "polarisation_by_this_route_μC_per_cm2": 15.1, "its_components_along_the_axes_μC_per_cm2": {"c": 15.1}, "quanta_between_branches_μC_per_cm2": {"c": 28.4}, "shifts_along_the_polarisation_Å": {"Bi1": 0.15, "Bi2": 0.07, "Ga": 0.37, "O1": -0.19, "O2": -0.04, "O3": 0.2, "O4": -0.09}, "reference_band_gap_eV": 2.02, "reference_energy_above_the_crystal_meV_per_atom": 171, "reference_structure": {"space_group": "P2_1/m", "cell": {"a": 6.93, "b": 5.625, "c": 8.322, "beta": 100.31}, "sites": [["Bi", "2e", 0.0873, 0.25, 0.3342], ["Bi", "2e", 0.6129, 0.25, 0.909], ["Bi", "2e", 0.6293, 0.25, 0.4319], ["Ga", "2e", 0.1473, 0.25, 0.9333], ["O", "2a", 0, 0, 0], ["O", "2c", 0, 0, 0.5], ["O", "4f", 0.3362, 0.0252, 0.8886], ["O", "4f", 0.3591, 0.0127, 0.3686]]}}, "ground_state": {"method": "r²SCAN", "program": "dft", "energy_above_hull_meV_per_atom": 58, "magnetic_order": "none"}, "notes_on_the_results": {"notes": ["The polarisation is given as this route's and not as the crystal's, since the route carries so little charge for its barrier that a field is unlikely to drive it.", "The shifts of the crystal's sites run from the reference to the crystal, and are measured from the mean of the O atoms. The largest shift in any direction is 1.18 Å, of Ga.", "The path has a hump, 54% of the way from the crystal to the reference. It may be far smaller or absent on a better path, and another route could be easier. Without the hump, the barrier would be the reference's own height.", "The path has a gap at every point that was calculated.", "Another reference, in space group C2/c, lies 60.1 meV per atom above the crystal, so the polar well is at most that deep. Its unrelaxed path's barrier is 255 meV per atom. It gives the same polarisation.", "The search went on to far references, which take a large shear, or a shift of over 1.2 Å for some atom or 0.56 Å as a root mean square. Their paths' values are printed only for comparison, since a real crystal may well not switch by so long a route.", "A far one, in space group Cmcm, lies 226 meV per atom above the crystal. Its unrelaxed path's barrier is 226 meV per atom, and it carries 98.4 μC/cm².", "A far one, in space group P-1, lies 46.4 meV per atom above the crystal. Its unrelaxed path's barrier is 343 meV per atom, and it carries 15.1 μC/cm².", "The remaining notes are on the crystal's structure and ground state.", "Without spin–orbit coupling, a wide gap in r²SCAN of an oxide of Bi is typically within about 10% of the measured edge of absorption."]}, "run_times": {"this_property": ["r²SCAN relaxation, 8 runs (20 atoms): from 8 s (36 k-points, 2 steps) to 32 s (36 k-points, 20 steps) on 16 vCPUs (AMD EPYC), summing to 1.9 min.", "r²SCAN relaxation (20 atoms, 32 k-points, 18 steps): 54 s on 4 vCPUs (Intel Xeon).", "r²SCAN single point, 2 runs (20 atoms): 10 s (147 k-points) and 11 s (112 k-points) on 16 vCPUs (AMD EPYC).", "r²SCAN single point (20 atoms, 120 k-points): 23 s on 4 vCPUs (AMD EPYC).", "r²SCAN single point with band energies, 6 runs (20 atoms): from 9 s (36 k-points, bands at 29 k-points) to 15 s (36 k-points, bands at 111 k-points) on 16 vCPUs, summing to 70 s.", "r²SCAN single point with band energies, 3 runs (20 atoms): from 13 s (30 k-points, bands at 5 k-points) to 20 s (36 k-points, bands at 21 k-points) on 4 vCPUs (AMD EPYC), summing to 46 s.", "r²SCAN single point with Berry-phase polarisation, 22 runs (20 atoms): from 43 s to 91 s (both of those: 150 k-points) on 16 vCPUs, summing to 23 min.", "r²SCAN single point with Berry-phase polarisation, 12 runs (20 atoms): from 61 s (80 k-points) to 2.2 min (150 k-points) on 4 vCPUs (AMD EPYC), summing to 23 min.", "The learned potential PET-OMat, screening of polarisation-switching paths (20 atoms, 6 paths): 33 s on 4 vCPUs (AMD EPYC).", "Together these used 8.8 vCPU-hours."]}}